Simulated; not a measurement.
{"material": "amorphous Si₀.₈Hf₀.₂O₂ on InAs", "family": "amorphous insulators on silicon, germanium and other cubic channels", "design": {"channel": "InAs", "host": "Si", "guest": "Hf", "share": 0.2, "nitrogen": 0}, "what": "one cell of amorphous Si₀.₈Hf₀.₂O₂", "formula": "Hf7O70Si28", "method": "Quenched from the melt with the learned potential PET-MAD, which also gave the vibrations, and relaxed with its cell in r²SCAN (our DFT code). The gap with vibrations is from one snapshot, so its difference from the gap at rest is noisy. A gap is at Γ. It passes over one filled level for every 20 anions, and up to as many empty ones that are spread over fewer than ten atoms. The optical permittivity is from r²SCAN in VASP.", "check_against_measurements": {"summary": "This method failed its check, against internal photoemission from one group on 12 channels and photoemission from seven groups on silicon. Between channels, a change in the insulator's conduction edge over the channel's valence edge was 0.68 eV off (root mean square), where 0.5 was allowed and predicting no change gives 0.70. A change of insulator was 0.69 eV off for electrons, against 0.64, and 0.87 for holes, against 0.92. Without silica, both were about twice as far off as predicting no change. Against internal photoemission, the conduction edges of insulators other than silica lay 0.5 eV too low on silicon, on average, and 0.5 eV too high on germanium. Barriers for holes were 0.7 eV too high on average, and Al₂O₃'s and HfO₂'s on silicon 0.9 to 2.3 eV too high. Nine of the alloy channels weren't compared, SiGe among them. The channel's gap, which the barrier for electrons subtracts, is unchecked, as are the density, the permittivity and the bonds.", "properties": {}}, "caveats": ["By our own rule, a cell is partly crystallised if its cations' strongest Bragg peak is over half a perfect crystal's. Glassy ones have 0.15 to 0.4 of it, and some lie between.", "The hybrid's gaps of these glasses can miss those of real films by about 2 eV either way. Silica's is 9.9 eV against a measured 8.9 (Afanas'ev and Stesmans, 2000)."], "quench_ps": 13.8, "partly_crystallised": false, "density_g_cm3": 3.177, "optical_permittivity_zz": 2.254, "gap_ev": {"r2scan": 5.958, "hse06": 7.127, "dielectric_dependent_pbe0": 9.738, "dielectric_dependent_pbe0_with_vibrations": 9.337}, "cations": {"Hf": {"anions_around": 5.571, "median_bond_angstrom": 2.011}, "Si": {"anions_around": 4.0, "median_bond_angstrom": 1.617}}, "largest_force_left_ev_angstrom": 0.031, "structure_from_learned_potential": {"lattice_angstrom": [[11.772, 0.0, 0.0], [0.0, 11.772, 0.0], [0.0, 0.0, 11.772]], "sites_fractional": [["O", 0.2427, 0.7299, 0.1497], ["O", 0.4059, 0.6177, 0.9077], ["O", 0.9859, 0.4036, 0.9793], ["O", 0.2633, 0.2501, 0.5886], ["O", 0.8873, 0.2206, 0.8894], ["O", 0.3157, 0.9203, 0.5229], ["O", 0.4248, 0.2087, 0.9715], ["Si", 0.0756, 0.9367, 0.9408], ["Si", 0.9352, 0.847, 0.3043], ["O", 0.0864, 0.3691, 0.555], ["Si", 0.8939, 0.5516, 0.4444], ["O", 0.8683, 0.8225, 0.4232], ["O", 0.6151, 0.5125, 0.6492], ["Si", 0.2147, 0.862, 0.4461], ["Si", 0.3423, 0.5492, 0.6061], ["O", 0.8348, 0.5657, 0.0523], ["Si", 0.4591, 0.0896, 0.6983], ["O", 0.3395, 0.0336, 0.7361], ["O", 0.3029, 0.5696, 0.2901], ["O", 0.6798, 0.7306, 0.3396], ["Si", 0.9239, 0.2881, 0.0089], ["Si", 0.6794, 0.8885, 0.0527], ["Si", 0.4376, 0.495, 0.962], ["O", 0.8197, 0.648, 0.7557], ["O", 0.6777, 0.7925, 0.5613], ["O", 0.211, 0.5817, 0.5897], ["Si", 0.9616, 0.5373, 0.0089], ["O", 0.2088, 0.2346, 0.03], ["O", 0.6841, 0.9178, 0.9183], ["O", 0.0336, 0.6806, 0.6885], ["Hf", 0.677, 0.6671, 0.6767], ["O", 0.8719, 0.5614, 0.3123], ["O", 0.5316, 0.4364, 0.8781], ["O", 0.7663, 0.1535, 0.2108], ["Si", 0.9599, 0.3833, 0.6054], ["O", 0.3353, 0.0988, 0.3883], ["Hf", 0.8033, 0.0414, 0.9076], ["O", 0.9178, 0.2639, 0.6603], ["O", 0.1327, 0.1962, 0.4201], ["Hf", 0.5695, 0.8473, 0.2649], ["O", 0.283, 0.7779, 0.3639], ["O", 0.3581, 0.8138, 0.8031], ["O", 0.4062, 0.643, 0.6788], ["Si", 0.9483, 0.6017, 0.7612], ["Si", 0.7534, 0.7531, 0.4545], ["Si", 0.4074, 0.0041, 0.4634], ["Hf", 0.5117, 0.0655, 0.9649], ["O", 0.548, 0.0676, 0.7988], ["O", 0.7214, 0.3132, 0.7576], ["O", 0.0188, 0.6004, 0.4794], ["Si", 0.1271, 0.1462, 0.0954], ["O", 0.1763, 0.1255, 0.221], ["Si", 0.3227, 0.703, 0.2559], ["Si", 0.3085, 0.2791, 0.9499], ["O", 0.1528, 0.9742, 0.3917], ["O", 0.4871, 0.4953, 0.0882], ["O", 0.9558, 0.4737, 0.7081], ["O", 0.4042, 0.5248, 0.4862], ["O", 0.7954, 0.6289, 0.509], ["O", 0.6736, 0.7678, 0.1141], ["O", 0.9901, 0.6005, 0.8902], ["O", 0.8904, 0.7673, 0.1985], ["Si", 0.184, 0.3021, 0.4873], ["Hf", 0.0772, 0.7348, 0.1434], ["O", 0.3632, 0.4303, 0.6834], ["O", 0.0492, 0.5764, 0.1052], ["O", 0.482, 0.0625, 0.5665], ["O", 0.2596, 0.3808, 0.4042], ["O", 0.9198, 0.9831, 0.2719], ["O", 0.6752, 0.1487, 0.0039], ["Hf", 0.7704, 0.6311, 0.1931], ["Si", 0.5517, 0.4326, 0.1933], ["O", 0.3716, 0.9771, 0.9483], ["O", 0.4537, 0.2373, 0.699], ["O", 0.9993, 0.2012, 0.0845], ["O", 0.326, 0.4143, 0.9653], ["O", 0.7873, 0.0989, 0.7515], ["O", 0.7927, 0.9682, 0.0888], ["Si", 0.8289, 0.2286, 0.7576], ["O", 0.9542, 0.9801, 0.8931], ["O", 0.8812, 0.4252, 0.5005], ["Si", 0.3244, 0.2977, 0.6981], ["O", 0.5702, 0.7229, 0.7929], ["Si", 0.7066, 0.2322, 0.1137], ["O", 0.5987, 0.3051, 0.1564], ["O", 0.5627, 0.9508, 0.1001], ["O", 0.2659, 0.2677, 0.8164], ["O", 0.1356, 0.79, 0.5313], ["O", 0.4604, 0.4117, 0.2965], ["Si", 0.7962, 0.0198, 0.2229], ["Si", 0.3577, 0.4712, 0.3661], ["Si", 0.1003, 0.6644, 0.57], ["Si", 0.3079, 0.9377, 0.8336], ["O", 0.453, 0.7312, 0.2305], ["Hf", 0.5741, 0.3807, 0.7327], ["O", 0.1228, 0.0254, 0.0348], ["O", 0.1714, 0.9321, 0.8416], ["O", 0.806, 0.3167, 0.0715], ["O", 0.6538, 0.5137, 0.2267], ["O", 0.4874, 0.9355, 0.3782], ["Si", 0.4354, 0.7016, 0.8011], ["O", 0.0576, 0.8178, 0.0025], ["Si", 0.2004, 0.0963, 0.353], ["O", 0.065, 0.8051, 0.3014], ["O", 0.7012, 0.9549, 0.291]]}, "structure_after_r2scan": {"lattice_angstrom": [[11.868, 0.256, 0.182], [0.256, 11.796, 0.175], [0.182, 0.175, 11.795]], "sites_fractional": [["O", 0.2451, 0.7321, 0.1489], ["O", 0.3963, 0.6113, 0.9005], ["O", 0.9854, 0.4022, 0.9788], ["O", 0.2712, 0.2521, 0.5903], ["O", 0.8873, 0.224, 0.8895], ["O", 0.3094, 0.9194, 0.5257], ["O", 0.4264, 0.2004, 0.9669], ["Si", 0.0814, 0.9424, 0.9519], ["Si", 0.9326, 0.8424, 0.3003], ["O", 0.0945, 0.3752, 0.5619], ["Si", 0.8974, 0.5525, 0.4485], ["O", 0.863, 0.8182, 0.4196], ["O", 0.6139, 0.5149, 0.6496], ["Si", 0.2126, 0.8663, 0.4479], ["Si", 0.3411, 0.5508, 0.605], ["O", 0.8425, 0.5655, 0.0589], ["Si", 0.4615, 0.088, 0.6934], ["O", 0.3422, 0.0388, 0.7372], ["O", 0.3014, 0.5779, 0.2971], ["O", 0.6787, 0.727, 0.3425], ["Si", 0.9221, 0.2888, 0.0066], ["Si", 0.6816, 0.8873, 0.0544], ["Si", 0.4334, 0.4901, 0.9598], ["O", 0.8148, 0.6461, 0.7583], ["O", 0.6716, 0.7936, 0.5605], ["O", 0.2094, 0.5814, 0.5878], ["Si", 0.9678, 0.5364, 0.0092], ["O", 0.2091, 0.228, 0.0278], ["O", 0.6862, 0.9228, 0.9202], ["O", 0.0255, 0.6797, 0.6836], ["Hf", 0.676, 0.6651, 0.6763], ["O", 0.8718, 0.5571, 0.3176], ["O", 0.527, 0.4277, 0.8747], ["O", 0.7565, 0.1498, 0.2058], ["Si", 0.9675, 0.385, 0.6126], ["O", 0.3305, 0.0963, 0.3869], ["Hf", 0.8057, 0.0438, 0.9105], ["O", 0.9285, 0.264, 0.6647], ["O", 0.1362, 0.2039, 0.4282], ["Hf", 0.5663, 0.8441, 0.2654], ["O", 0.2828, 0.7887, 0.3598], ["O", 0.3527, 0.8147, 0.7994], ["O", 0.3985, 0.6451, 0.6742], ["Si", 0.9449, 0.6014, 0.7624], ["Si", 0.7496, 0.7531, 0.4544], ["Si", 0.4018, 0.0008, 0.4646], ["Hf", 0.5161, 0.0566, 0.9574], ["O", 0.5513, 0.0597, 0.7897], ["O", 0.7231, 0.3133, 0.7522], ["O", 0.0191, 0.6033, 0.4769], ["Si", 0.1259, 0.146, 0.0989], ["O", 0.1698, 0.1342, 0.2264], ["Si", 0.3233, 0.709, 0.2557], ["Si", 0.3104, 0.2756, 0.9505], ["O", 0.1473, 0.9801, 0.3955], ["O", 0.4846, 0.5004, 0.0828], ["O", 0.9574, 0.4726, 0.7149], ["O", 0.4052, 0.524, 0.4856], ["O", 0.7956, 0.6295, 0.5131], ["O", 0.6785, 0.7657, 0.1159], ["O", 0.9891, 0.6026, 0.8888], ["O", 0.8929, 0.7611, 0.1992], ["Si", 0.1906, 0.3056, 0.491], ["Hf", 0.0813, 0.7285, 0.1431], ["O", 0.3659, 0.4307, 0.6824], ["O", 0.0575, 0.5722, 0.0989], ["O", 0.4768, 0.0582, 0.5613], ["O", 0.2649, 0.3833, 0.4051], ["O", 0.911, 0.9788, 0.268], ["O", 0.6753, 0.1506, 0.999], ["Hf", 0.7723, 0.6274, 0.1973], ["Si", 0.5513, 0.4377, 0.1874], ["O", 0.3811, 0.9704, 0.945], ["O", 0.4589, 0.2354, 0.6937], ["O", 0.9979, 0.2008, 0.0834], ["O", 0.3271, 0.4081, 0.9733], ["O", 0.7969, 0.1012, 0.7539], ["O", 0.7895, 0.9647, 0.0892], ["Si", 0.8341, 0.2302, 0.7583], ["O", 0.9606, 0.9901, 0.9074], ["O", 0.889, 0.4274, 0.5088], ["Si", 0.3298, 0.2988, 0.6972], ["O", 0.5614, 0.7175, 0.7887], ["Si", 0.7019, 0.2324, 0.1068], ["O", 0.5949, 0.309, 0.1501], ["O", 0.5623, 0.9492, 0.1012], ["O", 0.2713, 0.2723, 0.8176], ["O", 0.1318, 0.7896, 0.5276], ["O", 0.463, 0.4177, 0.2948], ["Si", 0.7878, 0.0158, 0.2214], ["Si", 0.3594, 0.4748, 0.3677], ["Si", 0.0969, 0.6643, 0.5663], ["Si", 0.3117, 0.941, 0.8347], ["O", 0.4536, 0.7325, 0.2298], ["Hf", 0.5738, 0.3793, 0.7281], ["O", 0.1257, 0.021, 0.0504], ["O", 0.1766, 0.946, 0.8507], ["O", 0.8016, 0.3155, 0.068], ["O", 0.6526, 0.5147, 0.2172], ["O", 0.4824, 0.9288, 0.3802], ["Si", 0.4277, 0.6987, 0.7956], ["O", 0.0646, 0.8181, 0.0048], ["Si", 0.1963, 0.1011, 0.3568], ["O", 0.064, 0.8056, 0.2964], ["O", 0.6934, 0.9507, 0.2897]]}, "run_times": ["r²SCAN and HSE06 on the channel's crystal in our DFT code (8 atoms): 52 s on 16 vCPUs (AMD EPYC).", "melt, quench and vibrations of the glass with PET-MAD, 6 runs (105 atoms): 878 to 936 s each on 4 vCPUs (Intel Xeon).", "r²SCAN relaxation of the glass in our DFT code, 6 runs (105 atoms): 92 to 231 s each on 16 vCPUs (AMD EPYC, Intel Xeon).", "levels of the glass in our DFT code, once with HSE06 and twice with dielectric-dependent PBE0, 6 runs (105 atoms): 227 to 608 s each on 16 vCPUs (AMD EPYC, Intel Xeon).", "melt and quench of the insulator on the channel with PET-MAD, 10 runs (265 atoms): 1,218 to 4,780 s each on 16 vCPUs (AMD EPYC).", "r²SCAN relaxation of the stack in our DFT code, 10 runs (265 atoms): 267 to 689 s each on 16 vCPUs (AMD EPYC, Intel Xeon)."]}